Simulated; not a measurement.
{"formula": "ScFe6Ge6", "space_group": "P6/mmm", "property": "relaxed structure and formation energy", "method": {"name": "r²SCAN", "program": "dft", "known_error": "On magnetic metals in our tests, it missed measured formation enthalpies by 0.08 eV per atom and volumes by 2% on average."}, "notes": ["A learned potential took the relaxation's first steps, and DFT finished it. No distortion of lower symmetry was looked for, except any that an order of spins or orbitals brings, so the crystal may be unstable against one.", "The hull is built from a list of measured and predicted phases of these elements, in the same method. Most of those were relaxed by a learned potential and then loosely by DFT, which in a few left the potential's cell as it was.", "In our tests the cohesive energies of 22 transition metals missed by 0.4 eV per atom on average, and a compound carries its elements' errors in proportion.", "The states at the Fermi level are averaged over about 0.1 eV.", "A label such as Ge1 counts that element's sites, in the structure's order.", "The formation energy is relative to hcp Sc (ferromagnetic in r²SCAN, unlike the real metal; the moments lower it by about 40 meV per atom), ferromagnetic bcc Fe and diamond Ge.", "r²SCAN puts the magnetic metals Cr, Fe and Co too low in energy beside many of their compounds, so one that has been made can seem unstable, most of all where that element is among its competing phases. In our tests, the formation energies of CoSb, Co₂P, Zr₂Co, HfCo₂, FeGe, FeSi and Cr₃Si lay about 0.1 to 0.2 eV per atom above measured ones, but those of Pt's alloys with Cr or Fe (CrPt₃, FePt, FePt₃ and Fe₃Pt) lay about as far below.", "r²SCAN can give a metal moments that are too large, or that the real one lacks, and can choose the wrong order."], "structure": {"cell": {"a": 5.065, "c": 8.101}, "sites": [["Sc", "1a", 0, 0, 0], ["Fe", "6i", 0.5, 0, 0.2491], ["Ge", "2c", "1/3", "2/3", 0], ["Ge", "2d", "1/3", "2/3", 0.5], ["Ge", "2e", 0, 0, 0.3414]], "relaxed_in": "r²SCAN", "before_relaxation": {"source": "a calculated one from the Materials Project", "space_group": "P6/mmm", "cell": {"a": 5.053, "c": 8.138}, "sites": [["Sc", "1a", 0, 0, 0], ["Fe", "6i", 0.5, 0, 0.2489], ["Ge", "2c", "1/3", "2/3", 0], ["Ge", "2d", "1/3", "2/3", 0.5], ["Ge", "2e", 0, 0, 0.343]]}}, "values": {"formation_energy_eV_per_atom": -0.21, "energy_above_hull_meV_per_atom": 0, "cohesive_energy_eV_per_atom": 4.46, "band_gap_eV": 0.0, "states_at_fermi_level_per_eV_per_atom": 0.41, "unenhanced_sommerfeld_coefficient_mJ_per_K2_per_mol_of_atoms": 0.98, "density_g_per_cm3": 7.53, "volume_Å3_per_atom": 13.84, "magnetic_order": "antiferromagnetic", "kind_of_order_is_decided_in_this_method": true, "net_moment_μB_per_formula_unit": 0.0, "dimensions_of_bonding": 3, "is_polar": false, "nearest_neighbours_Å": {"Fe–Ge": 2.49, "Ge–Ge": 2.57, "Sc–Ge": 2.77}, "neighbours": {"Sc": "8 Ge (2 at 2.77 and 6 at 2.92 Å) and 12 Fe at 3.24 Å", "Fe": "6 Ge (2 at 2.49, 2 at 2.50 and 2 at 2.64 Å), 4 Fe at 2.53 Å and 2 Sc at 3.24 Å [distorted icosahedron]", "Ge1": "6 Fe at 2.49 Å, 3 Sc at 2.92 Å and 3 Ge at 2.92 Å", "Ge2": "6 Fe at 2.50 Å and 3 Ge at 2.92 Å", "Ge3": "1 Ge at 2.57 Å, 6 Fe at 2.64 Å and 1 Sc at 2.77 Å"}, "lowest_mixture_of_other_formulas": [{"formula": "ScFe6Ge4", "space_group": "R-3m", "share_of_atoms": 0.846, "formation_energy_eV_per_atom": -0.232, "structure_is_from": "OQMD"}, {"formula": "Ge", "share_of_atoms": 0.154}], "energy_above_that_mixture_meV_per_atom": -13}, "measured": ["The measured magnetic order is antiferromagnetic, in an A-type pattern, on a polycrystal (quoted by Lee et al., arXiv:2606.16245, 2026).", "The measured Néel temperature is 487 K, on a polycrystal (quoted by Lee et al., arXiv:2606.16245, 2026).", "The measured direction of the moments is along c, at low temperatures, from the magnetic susceptibility's anisotropy, on a single crystal (Lee et al., arXiv:2606.16245, 2026).", "A real order can be non-collinear, or repeat over a longer distance than any of the few arrangements that are calculated.", "Measured: volume 13.66 Å³/atom (diffraction)."], "notes_on_the_results": {"notes": ["Another structure of this formula, one built by analogy with a form of YFe₆Ge₆, in space group Cmcm, lies 3 meV per atom above the crystal, which counts as a tie, and has nearly the same volume.", "The relaxed crystal is itself among the listed phases, one from the Materials Project, and the Materials Project or the COD lists a sample in its space group."]}, "run_times": {"relaxation_and_ground_state": ["r²SCAN single point, 5 runs (13 atoms): from 12 s (320 k-points, light settings) to 50 s (384 k-points, spin-polarised, light settings) on 4 vCPUs (AMD EPYC), summing to 3.1 min.", "r²SCAN single point, 14 runs (spin-polarised): from 23 s (26 atoms, 192 k-points, light settings) to 2.5 min (26 atoms, 256 k-points, light settings) on 16 vCPUs, summing to 13 min.", "r²SCAN relaxation, 3 runs (spin-polarised): from 76 s (13 atoms, 320 k-points, 5 steps) to 13 min (26 atoms, 192 k-points, 7 steps) on 16 vCPUs, summing to 16 min.", "r²SCAN single point with band energies (13 atoms, 600 k-points, bands at 125 k-points, spin-polarised): 1.9 min on 16 vCPUs (AMD EPYC).", "Together these used 8.5 vCPU-hours."]}}